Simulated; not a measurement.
{"formula": "KBiTe2O8", "space_group": "C2/c", "property": "refractive index and optical absorption", "method": {"name": "r²SCAN by independent particles, moved to HSE06's gap, without excitons, local fields, phonons or spin–orbit coupling", "program": "dft", "known_error": "In our tests on 54 crystals with direct gaps over 1.2 eV, it missed the refractive index measured below the gap by 3% on average, while Abbe numbers were about a quarter too high, and absorption near the edge was often only half the measured."}, "notes": ["If p, d or f levels of Bi and Te form a band edge, spin–orbit coupling mixes them, which can brighten a weak or forbidden transition, though not one that parity forbids, and can shrink the spread between polarisations.", "The onsets share the error of HSE06's gap. In our tests on 150 semiconductors to which it gave 1 to 4 eV, HSE06 missed the measured gap by 0.3 eV on average, and was up to about 1 eV too narrow in ionic ones.", "Coordinates of k are in the reciprocal axes of the conventional cell.", "The remaining notes are on the crystal's structure and ground state.", "With spin–orbit coupling a gap in r²SCAN is usually too narrow, so it needn't be nearer the real one than the gap without."], "caution": "Some of these results are doubtful; see the notes after them.", "values": {"refractive_index_at_long_wavelengths": 2.03, "electronic_permittivity": 4.12, "refractive_index_at_589_nm": 2.1, "refractive_index_at_589_nm_by_polarisation": {"along b": 2.07, "at 15° from a": 2.08, "at 55° from c": 2.15}, "birefringence_at_long_wavelengths": 0.068, "birefringence_at_589_nm": 0.083, "abbe_number": 19, "onset_of_direct_absorption_at_1_per_μm_eV": 3.61, "onset_above_band_gap_eV": 0.33, "onset_of_direct_absorption_at_10_per_μm_eV": 3.69, "direct_absorption_at_589_nm_per_μm": 0, "efficiency_of_an_ideal_solar_cell_0.5_μm_thick_by_direct_absorption_percent": 0.8}, "structure": {"cell": {"a": 10.723, "b": 11.182, "c": 7.317, "beta": 130.04}, "sites": [["K", "4e", 0, 0.2131, 0.25], ["Bi", "4e", 0, 0.8008, 0.25], ["Te", "8f", 0.19, 0.4903, 0.695], ["O", "8f", 0.0194, 0.3943, 0.9731], ["O", "8f", 0.129, 0.087, 0.6756], ["O", "8f", 0.1871, 0.4363, 0.4372], ["O", "8f", 0.2117, 0.1526, 0.1422]], "relaxed_in": "r²SCAN", "starting_structure": "a guess, made by putting other elements into another crystal's structure, and relaxing or resizing it with learned potentials"}, "ground_state": {"method": "r²SCAN", "program": "dft", "energy_above_hull_meV_per_atom": 0, "magnetic_order": "none"}, "notes_on_the_results": {"notes": ["Every transition is moved up by 0.78 eV, which makes the least direct gap 3.61 eV, as in HSE06. The band gap in HSE06 is 3.27 eV, and without phonons nothing is absorbed between the two.", "The transition across r²SCAN's least direct gap, at a point near k = (0.86, 0, −0.12), is weak: its Kane energy 2|p|²/m is 0.72 eV, as a mean over polarisations. The first transition at that point whose mean Kane energy is 1 eV or more lies 1.22 eV higher. But absorption is strong just above that gap, so the transition across the least direct gap doesn't describe the edge.", "Some polarisation reaches 1 per μm at 3.61 eV, and at 3.81 eV all of them do, a spread of 0.20 eV. The first polarisation lies along b and the last at 16° from c, 90° apart.", "Up to 11 eV, the mean ε₂, smoothed by 0.1 eV, has peaks of 2.9 at 4.9 eV, 3.3 at 6.8 eV, 3.5 at 8.0 eV and 4.2 at 9.6 eV.", "Spin–orbit coupling, which is left out, narrows the least direct gap by 0.14 eV, and may move the onsets by as much.", "The remaining notes are on the crystal's structure and ground state.", "Without spin–orbit coupling, a wide gap in r²SCAN of an oxide of Bi is typically within about 10% of the measured edge of absorption."]}, "run_times": {"this_property": ["HSE06 single point with band energies (24 atoms, 32 k-points, bands at 4 k-points): 47 s on 16 vCPUs (Intel Xeon).", "r²SCAN single point with independent-particle optics (24 atoms, 60 k-points, 176 bands, k·p interpolation between the k-points): 2.6 min on 4 vCPUs (Intel Xeon).", "r²SCAN single point with independent-particle optics (24 atoms, 60 k-points, 1 k-point for the optics, 38 empty bands): 53 s on 4 vCPUs (Intel Xeon).", "Together these used 26 vCPU-minutes."]}}